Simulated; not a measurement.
{"formula": "DyMoO4Br", "space_group": "P-1", "property": "Bader charges", "method": {"name": "r²SCAN, with Bader's analysis of the density", "program": "our DFT code", "known_error": "In our tests on ten compounds of lanthanides with 4f in the core, our DFT code's charge on the lanthanide was 0.03 to 0.08 e higher than VASP's, and no other element's differed by more."}, "notes": ["Sites are numbered by element in the order of the structure's list, and are given only where an element's atoms differ by 0.05 e or more.", "A Bader charge is not an oxidation state: in a salt it's usually smaller, and in an alloy it also counts how the atoms share the space.", "Our own script averages the atoms' charges, and gives any maximum of the density on a bond between two like atoms of a non-metal or metalloid to those atoms.", "The remaining notes are on the crystal's structure and ground state.", "Dy is calculated as trivalent, with its 4f electrons held in the core, so their moment and levels are left out. Its PAW file is pslibrary's, regenerated with an added f projector that was set by agreement with VASP.", "The gap in r²SCAN is usually too narrow, but the 4f levels that are left out, above all Pr's and Tb's, can really lie inside a wide gap, and make the real one narrower still."], "caution": "The crystal's structure or ground state is in some doubt; see the notes after the results.", "values": {"mean_charges_e": {"Dy": 2.25, "Mo": 2.77, "O": -1.08, "Br": -0.7}, "charges_of_unlike_sites_e": {"Dy1": 2.29, "Dy2": 2.21, "O1": -1.16, "O2": -1.1, "O3": -1.16, "O4": -1.03, "O5": -1.07, "O6": -1.06, "O7": -1.03, "O8": -1.04}, "mean_basin_volumes_Å3": {"Dy": 13.9, "Mo": 10.7, "O": 15.8, "Br": 35.2}}, "structure": {"cell": {"a": 6.895, "b": 7.209, "c": 10.859, "alpha": 103.78, "beta": 107.73, "gamma": 94.25}, "sites": [["Dy", "2i", 0.1171, 0.3406, 0.2334], ["Dy", "2i", 0.157, 0.1112, 0.7321], ["Mo", "2i", 0.2279, 0.8151, 0.1335], ["Mo", "2i", 0.2723, 0.5898, 0.6269], ["O", "2i", 0.0956, 0.0127, 0.1814], ["O", "2i", 0.134, 0.639, 0.1997], ["O", "2i", 0.1563, 0.7855, 0.702], ["O", "2i", 0.1611, 0.7326, 0.9589], ["O", "2i", 0.1679, 0.5065, 0.4503], ["O", "2i", 0.2246, 0.4043, 0.6983], ["O", "2i", 0.462, 0.3462, 0.3311], ["O", "2i", 0.5046, 0.1205, 0.7946], ["Br", "2i", 0.2391, 0.0005, 0.4799], ["Br", "2i", 0.3136, 0.284, 0.0195]], "relaxed_in": "r²SCAN", "starting_structure": "a calculated one from the Materials Project"}, "ground_state": {"method": "r²SCAN", "program": "our DFT code", "energy_above_hull_meV_per_atom": 0, "magnetic_order_without_4f_moments": "none"}, "notes_on_the_results": {"notes": ["The remaining notes are on the crystal's structure and ground state.", "Learned potentials relaxed some other structures of this formula and put them higher, and DFT didn't calculate them, so one may still be lower."]}, "run_times": {"this_property": ["Our DFT code, r²SCAN single point with Bader charges (28 atoms, 84 k-points): 27 s on 16 vCPUs (AMD EPYC)."]}}